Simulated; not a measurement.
{"formula": "Ba4Al3Ge5", "space_group": "P-6m2", "property": "surface energy and work function", "of": {"face": "(1 0 -1 4)", "terminations": ["AlGe3, with 4 Ba at 0.51 Å beneath it as cut", "Al2Ge2, with 4 Ba at 0.51 Å beneath it as cut"]}, "method": {"name": "r²SCAN on a slab", "program": "dft", "known_error": "In our r²SCAN tests, work functions were 0.2 eV too low on average and up to 0.7 (37 faces of 16 crystals), and five elements' mean surface energies within 21% of measurement; compounds' are untested."}, "notes": ["The surface stress is rough: in our test on one face of a metal, it went from 0.8 to 1.9 N/m with the mesh and the thickness.", "The cut breaks 13.4 Ba–Ge (3.51 to 3.64 Å), 8.1 Ba–Al (3.60 to 3.67 Å), 7.2 Ba–Ba (4.37 Å), 2.7 Al–Ge (2.52 Å) and 0.9 Ge–Ge (2.52 Å) bonds per nm², for the two new faces together.", "The slab's two sides differ, so its energy and stress are their means, and any pair of numbers is in the order of the terminations.", "The slab is bare and stoichiometric. A learned potential (PET-OMat) chose its cut and starting positions, from which r²SCAN relaxed it, with its middle held. A reconstruction may have been missed, and no other thickness was tried."], "values": {"mean_surface_energy_J_per_m2": 0.57, "work_function_eV": [3.27, 3.22], "mean_tensile_surface_stress_averaged_over_directions_N_per_m": 0.9, "outer_atoms_move_out_from_slab_middle_A": [{"Ge": -0.17, "Al": -0.15}, {"Al": -0.14, "Ge": -0.18}]}, "structure": {"cell": {"a": 4.37, "c": 20.544}, "sites": [["Ba", "2g", 0, 0, 0.1263], ["Ba", "2g", 0, 0, 0.3812], ["Al", "1c", "1/3", "2/3", 0], ["Al", "2i", "2/3", "1/3", 0.2513], ["Ge", "1d", "1/3", "2/3", 0.5], ["Ge", "1e", "2/3", "1/3", 0], ["Ge", "1f", "2/3", "1/3", 0.5], ["Ge", "2h", "1/3", "2/3", 0.2533]], "relaxed_in": "r²SCAN", "starting_structure": "a calculated one, made by putting other elements into a structure from the Materials Project or the Crystallography Open Database and relaxing it with the learned potential PET-OMat", "slab": {"atoms": 48, "thickness_A": 12.2, "surface_cell": {"a": 4.37, "b": 25.52, "gamma": 90.0}}}, "ground_state": {"method": "r²SCAN", "program": "dft", "energy_above_hull_meV_per_atom": 34, "magnetic_order": "none"}, "run_times": {"this_property": ["The learned potential PET-OMat, first guess at the structure, which DFT may not use (12 atoms): 11 s on 4 vCPUs (AMD EPYC).", "The learned potential PET-OMat, screening and relaxations of candidate slabs, 3 runs (at most 112 atoms): from 42 s (1 face) to 5.2 min (14 faces) on 16 vCPUs, summing to 6.9 min.", "r²SCAN relaxation in a fixed cell, 5 runs (cell with vacuum): from 9 s (12 atoms, 81 k-points, 5 steps) to 2.3 min (48 atoms, 18 k-points, 6 steps) on 16 vCPUs, summing to 5.4 min.", "r²SCAN single point, 6 runs: from 27 s (12 atoms, 676 k-points) to 4.3 min (48 atoms, 39 k-points, cell with vacuum) on 16 vCPUs (Intel Xeon), summing to 10 min.", "r²SCAN single point, 2 runs (12 atoms, 169 k-points, cell with vacuum): 29 to 32 s each on 4 vCPUs (AMD EPYC).", "Together these used 6.0 vCPU-hours.", "These runs were for 5 cuts of its faces together."]}}